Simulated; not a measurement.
{"formula": "K3WF7", "space_group": "Cm", "property": "relaxed structure and formation energy", "method": {"name": "r²SCAN+U (U = 3 eV on W)", "program": "dft", "known_error": "On oxides and halides with a U in our tests, it missed measured formation enthalpies by 0.03 eV per atom and volumes by 1% on average. Its competing phases and elements may have used any of our builds. Put on one zero, their energies agreed within 0.13 meV per atom in nine of ten, but about one magnetic run in fifty ended in another state."}, "notes": ["A learned potential took the relaxation's first steps, and DFT finished it. No distortion of lower symmetry was looked for, except any that an order of spins or orbitals brings, so the crystal may be unstable against one.", "The values with spin–orbit coupling rest on a further run, with no atom moved and the spins started along c. All the others leave it out.", "The hull is built from a list of measured and predicted phases of these elements, in the same method. Most of those were relaxed by a learned potential and then loosely by DFT, which in a few left the potential's cell as it was.", "The energies of the metals with a U, and of O₂, F₂ and Cl₂, each have a shift that is fitted to measured formation enthalpies.", "In our tests on fluorides of Cr and Co, the method favoured the metal's higher valence by about 0.2 eV per metal atom, which bears on the energy above the hull.", "A label such as K1 counts that element's sites, in the structure's order.", "The formation energy is relative to bcc K, W's fitted energy and F₂'s fitted energy.", "Our list of phases has no other structure of this formula, so none was compared.", "The formation energy isn't corrected for spin–orbit coupling.", "The gap in r²SCAN+U may be too narrow, but a U on Mo or W can also open a gap in a crystal that is really a metal.", "The magnetic orders were compared without spin–orbit coupling, which is strong on W, and can change which is lowest.", "r²SCAN+U can choose the wrong magnetic order, or give one to a crystal that really has none."], "caution": "Some of these results are doubtful; see the notes after them.", "structure": {"cell": {"a": 8.725, "b": 8.435, "c": 6.494, "beta": 128.79}, "sites": [["K", "2a", 0, 0, 0], ["K", "4b", 0.0008, 0.2663, 0.4492], ["W", "2a", 0.4608, 0, 0.9032], ["F", "2a", 0.1906, 0, 0.526], ["F", "2a", 0.3105, 0, 0.0497], ["F", "2a", 0.6285, 0, 0.782], ["F", "4b", 0.1512, 0.3556, 0.2094], ["F", "4b", 0.3935, 0.2264, 0.7639]], "relaxed_in": "r²SCAN+U (U = 3 eV on W)", "before_relaxation": {"source": "a calculated one from the Alexandria database", "space_group": "Cm", "cell": {"a": 8.809, "b": 8.643, "c": 6.616, "beta": 128.19}, "sites": [["K", "2a", 0, 0, 0], ["K", "4b", 0.0049, 0.266, 0.4538], ["W", "2a", 0.4639, 0, 0.9082], ["F", "2a", 0.1934, 0, 0.5331], ["F", "2a", 0.3138, 0, 0.0573], ["F", "2a", 0.627, 0, 0.7776], ["F", "4b", 0.1576, 0.3558, 0.2116], ["F", "4b", 0.3942, 0.2264, 0.7723]]}}, "values": {"formation_energy_eV_per_atom": -2.971, "energy_above_hull_meV_per_atom": 0, "band_gap_eV": 3.92, "gap_is_direct": false, "least_direct_gap_eV": 3.97, "density_g_per_cm3": 3.87, "volume_Å3_per_atom": 16.93, "magnetic_order": "ferromagnetic", "kind_of_order_is_decided_in_this_method": false, "net_moment_μB_per_formula_unit": 2.0, "band_gap_with_spin_orbit_eV": 3.82, "dimensions_of_bonding": 3, "is_polar": true, "nearest_neighbours_Å": {"W–F": 2.01, "K–F": 2.52}, "neighbours": {"K1": "7 F (5 at 2.52 to 2.70 and 2 at 3.22 Å)", "K2": "7 F at 2.60 to 2.82 Å", "W": "7 F at 2.01 to 2.08 Å [WF₇ pentagonal bipyramid]", "F1, F3 and F5": "1 W at 2.04 to 2.08 Å and 3 K at 2.60 to 2.73 Å", "F2": "1 W at 2.05 Å and 3 K (1 at 2.52 and 2 at 2.82 Å)", "F4": "1 W at 2.01 Å and 3 K (1 at 2.61, 1 at 2.70 and 1 at 3.22 Å)"}, "shortest_distances_of_other_pairs_Å": {"K–K": 3.68, "K–W": 3.74}, "lowest_mixture_of_other_formulas": [{"formula": "K3WF8", "space_group": "Cmc2_1", "share_of_atoms": 0.873, "formation_energy_eV_per_atom": -3.013, "structure_is_by_analogy": true}, {"formula": "KF", "space_group": "Fm-3m", "share_of_atoms": 0.109, "formation_energy_eV_per_atom": -2.939, "structure_is_from": "the Materials Project"}, {"formula": "W", "share_of_atoms": 0.018}], "energy_above_that_mixture_meV_per_atom": -21}, "notes_on_the_results": {"notes": ["The lowest orders that were compared lie within 1 meV per magnetic atom of each other, so in this method the crystal would order only below about 10 K, if at all, unless other pairs of spins couple more strongly.", "The relaxed crystal is itself among the listed phases, one from Alexandria.", "The lowest calculated mixture of competing phases rests on the fitted energy of W, with which that metal's compounds are usually off by 0.1 eV for each of its atoms, and seldom by over 0.3. Alloys and other metal-rich compounds of W are left out in r²SCAN+U, and one of them might lower the mixture.", "The magnetic order is undecided, since the lowest states are too close to rank with confidence.", "The gap depends on the order: in r²SCAN+U and on the same k-points, another state, with opposed spins and no net moment, has a gap that is 0.10 eV wider.", "Occupations of the d shells' natural orbitals, out of 1 for each spin, with U = 3 eV on W: W, majority 0.99, 0.98, 0.26, 0.25, 0.24 and minority 0.24, 0.23, 0.21, 0.13 × 2.", "The electrons with a U may settle in several states, and this is the lowest that a search found in this cell.", "The band gap is indirect, from the zone-boundary point k = (0, 1, 0) to Γ. Both edges of the gap belong to the majority spin. The least direct gap within one spin lies at Γ. Here k is in the reciprocal axes of the conventional cell."]}, "run_times": {"relaxation_and_ground_state": ["The learned potential PET-MAD, first guess at the structure, which DFT may not use (11 atoms): 17 s on 4 vCPUs (AMD EPYC).", "r²SCAN+U single point, 11 runs: from 10 s (11 atoms, 3×3×3 k-mesh, spin-polarised, light settings) to 34 s (22 atoms, 30 k-points, spin-polarised, light settings) on 4 vCPUs (Intel Xeon), summing to 4.3 min.", "r²SCAN+U single point, 5 runs (spin-polarised): from 15 s (22 atoms, 32 k-points, light settings) to 26 s (11 atoms, 6×6×6 k-mesh) on 16 vCPUs, summing to 1.9 min.", "r²SCAN+U search for the lowest filling of the orbitals, 2 runs (11 atoms, 16 k-points, spin-polarised, light settings): 8 to 26 s each on 4 vCPUs (Intel Xeon).", "r²SCAN+U relaxation (11 atoms, 60 k-points, spin-polarised, 6 steps): 10 s on 16 vCPUs (AMD EPYC).", "r²SCAN+U single point with band energies, 2 runs (11 atoms, 6×6×6 k-mesh, spin-polarised): 26 s (bands at 19 k-points) and 36 s (bands at 116 k-points) on 16 vCPUs (Intel Xeon).", "r²SCAN+U single point with band energies (11 atoms, 32 k-points, bands at 14 k-points, spin-polarised): 26 s on 4 vCPUs (Intel Xeon).", "r²SCAN+U+SOC single point with band energies, 2 runs (11 atoms, 32 k-points): 21 s (bands at 14 k-points) and 29 s (with a search for the band edges over many further k-points) on 16 vCPUs (Intel Xeon).", "Together these used 85 vCPU-minutes."]}}